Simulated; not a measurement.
{"step": "CH3CH(CH3)OH* → CH3CH(CH2)OH* + H*", "face": "Ir(111)", "about": "Part of a network of reactions for the thermal atomic layer deposition of Ir on itself. The slab was cut from the crystal at rev-vdW-DF2's lattice (a = 3.859 Å), and is 11.1 Å thick, with its lowest 67% of atoms held. In rev-vdW-DF2's tests of this slab with Cl, CO and an adatom, a finer k-mesh than the energies' moved an energy of adsorption by up to 0.02 eV (1.0%), a wider cell (where the site was the same) by 0.05 eV (2.3%), and more held layers by 0.06 eV (2.9%), where the percentages are of those energies' mean size.", "method": "Plane-wave PAW DFT in our DFT code. rev-vdW-DF2 made the structures and vibrations, from starts that learned potentials proposed, and r²SCAN+rVV10, optB88-vdW and RPBE are single points on those structures. optB88-vdW is close kin to rev-vdW-DF2, so their agreement shows little, and RPBE has no dispersion, so it binds large fragments too weakly. A star marks what is adsorbed. Each fragment is alone in its cell on a clean face, where a film that grows is crowded and rough. Energies are electronic, with no zero-point energy unless they say so. The slab is Ir96, with its lowest 64 atoms held, in a cell of 1.03 nm² by 30 Å, with a dipole correction. Its k-mesh is 2×2 shifted for structures and 3×3 shifted for energies, which are extrapolated from a Gaussian smearing of 0.2 eV. Each energy had a search for lower electronic states. rev-vdW-DF2's also tested for a magnet, and the other methods have spin only where it found one. Wavenumbers are with the slab held still, so by the reduced mass the stretch of a bond to one of its atoms is too low, by up to about half where that atom is much the lighter. Reactants and products are each at their lowest found, and apart, from runs that aren't among those timed here. Free molecules and solids were relaxed in rev-vdW-DF2 too, in cells and meshes of their own, and each method has one cutoff for them and the slab. Atoms count as bonded within 1.22 times the sum of their covalent radii plus 0.1 Å, and hollows of different stacking aren't told apart.", "search": "The learned potential PET-MAD began 18 scans and 40 guesses with the bonds half made, and refined the lowest, which it also tried at 24 other places. Another learned potential climbed from 32 copies of the lowest tops. DFT tried 3 of the lowest paths, and a lower one may exist. Moves between sites and conformers are taken to be faster than the step. One calculator jumped between all these structures, which is the likely cause of any warning on its trajectory's energy.", "known_errors": ["Against 15 barriers of small molecules on Ru, Rh, Ir and NiAl, derived from measurements (three are those of functionals that match molecular beams, one of them RPBE), the mean absolute error was 0.41 eV (46% of the mean size) in rev-vdW-DF2, 0.50 (55%) in r²SCAN+rVV10, 0.35 (39%) in optB88-vdW and 0.16 (18%) in RPBE. On average rev-vdW-DF2 put the 7 from the gas 0.56 eV (77%) too low, the 5 splittings on the surface 0.29 eV (31%) too low and the 3 recombinations 0.28 eV (22%) too high. In rev-vdW-DF2, 29 differences between them of over 0.2 eV (0.87 on average) were 58% off, and 86% had the right sign. So rev-vdW-DF2 missed our pass mark (0.2 eV and 25%, with differences under 50% off and 85% right in sign). RPBE met it. Trends between faces are barely tested. No measured case had a halogen, a precursor or a large ligand, or was on Mo or a silicide.", "A random 162 steps were searched again on PET-MAD alone, about three times as hard and from another seed. In rev-vdW-DF2 its top was over 0.1 eV lower (about 14% of a typical barrier) in 24, and that much higher in 11. Only 10 of the lower ones were converged saddles that lead to the products, and those were at most 0.5 eV lower.", "As a test of the program alone, VASP made r²SCAN+rVV10 single points on the same structures for 1099 steps of smaller fragments without spin. Its barriers differed from our DFT code's by a mean 0.004 eV (0.6% of their mean size), and by at most 0.03."], "outcome": "The top is a saddle that was converged on DFT's forces, with a negative curvature along its mode. DFT relaxations from its two sides gave the structures before and after it. Those could stop at 0.05 eV/Å, so either may be a shelf and no true minimum.", "top_above_the_reactants_eV": {"rev-vdW-DF2": 0.66, "r²SCAN+rVV10": 0.59, "optB88-vdW": 0.78, "RPBE": 0.91, "range": "0.32 eV, 44% of their mean size (0.19 eV without RPBE)"}, "top_above_the_free_molecule_eV": {"rev-vdW-DF2": -0.2, "r²SCAN+rVV10": -0.5, "optB88-vdW": -0.13, "RPBE": 0.95, "range": "1.45 eV, 326% of their mean size (0.37 eV without RPBE)", "signs": "differ, but only by RPBE's"}, "reaction_energy_eV": {"rev-vdW-DF2": -0.21, "r²SCAN+rVV10": -0.34, "optB88-vdW": -0.14, "RPBE": 0.07, "range": "0.41 eV, 216% of their mean size (0.20 eV without RPBE)", "signs": "differ, but only by RPBE's"}, "rates": {"about": "By transition-state theory, at kT/h over the highest in free energy of the top and the two sides, with no tunnelling, diffusion or count of equivalent paths. Where two fragments meet, a constant is per site, and is to be multiplied by both coverages. The adsorbate's atoms vibrate harmonically on a rigid slab, with imaginary modes and those under 50 cm⁻¹ raised to that, which understates the entropy of what is loosely bound.", "°C": [200, 300, 400], "forward": {"rev-vdW-DF2_zero_point_change_to_the_top_eV": -0.13, "rev-vdW-DF2_prefactor_over_the_top_at_300_°C_per_s": "7.7e+11", "log10_rate_constant_per_s": {"rev-vdW-DF2": [6.1, 7.2, 7.9], "r²SCAN+rVV10": [7.0, 7.9, 8.5], "optB88-vdW": [4.9, 6.1, 7.0], "RPBE": [3.5, 5.0, 6.0], "range": [3.5, 2.9, 2.5], "range_without_RPBE": [2.1, 1.8, 1.5]}}, "backward": {"rev-vdW-DF2_zero_point_change_to_the_top_eV": -0.03, "rev-vdW-DF2_prefactor_over_the_top_at_300_°C_per_s": "9.4e+12", "log10_rate_constant_per_s": {"rev-vdW-DF2": [3.9, 5.5, 6.7], "r²SCAN+rVV10": [3.4, 5.1, 6.3], "optB88-vdW": [3.4, 5.1, 6.3], "RPBE": [4.2, 5.8, 6.9], "range": [0.8, 0.7, 0.6], "range_without_RPBE": [0.5, 0.4, 0.4]}}, "from_the_gas": {"about": "Of an ideal gas that is trapped at every collision, and then either leaves or takes this step, on 15 sites a nm².", "collisions_per_site_and_s_at_10_Pa": [10000.0, 9500.0, 8700.0], "log10_chance_per_collision": {"rev-vdW-DF2": [-2.0, -2.4, -2.7], "r²SCAN+rVV10": [0.0, -0.2, -0.5], "optB88-vdW": [-2.7, -3.0, -3.1], "RPBE": [-14.2, -12.5, -11.2], "range": [14.2, 12.3, 10.7], "range_without_RPBE": [2.7, 2.8, 2.6]}}}, "in_rev-vdW-DF2": {"apart": {"CH3CH(CH3)OH*": "O to 1 Ir", "CH3CH(CH2)OH*": "C to 1 Ir; O to 1 Ir", "H*": "H to 1 Ir"}, "along_the_path": {"before": {"eV_against_the_top_on_the_structures_mesh": -0.64, "parting_C7–H10_Å": 1.1, "bonded": "O to 1 Ir"}, "top": {"eV_against_the_top_on_the_structures_mesh": 0.0, "parting_C7–H10_Å": 1.45, "bonded": "C to 1 Ir; H to 1 Ir; O to 1 Ir"}, "after": {"eV_against_the_top_on_the_structures_mesh": -0.61, "parting_C7–H10_Å": 2.47, "bonded": "C to 1 Ir; H to 2 Ir; O to 1 Ir"}}, "at_the_top": {"bonds_to_the_slab_Å": {"C7–Ir(s)": [2.29], "H10–Ir(s)": [1.66], "O11–Ir(s)": [2.23]}, "own_bonds_Å": {"C1–C5": 1.52, "C5–C7": 1.52, "C5–O11": 1.46}, "bader_charge_e": 0.12, "bader_charges_e": {"C1": 0.02, "C5": 0.44, "C7": -0.14, "O11": -1.01}, "work_function_eV": {"clean": 5.75, "with_it": 4.42}, "d_band_centre_of_the_bonded_atoms_when_clean_eV": -2.13, "largest_move_of_a_slab_atom_Å": 0.14, "wavenumbers_cm-1": "801i 58 106 116 149 198 239 274 355 415 480 564 583 734 827 902 971 1039 1063 1110 1173 1240 1288 1341 1360 1384 1439 1443 1914 2917 2920 2946 2988 3014 3033 3494", "structure_Å": "C1 0.00 0.00 4.43; H2 0.80 0.52 4.98; H3 0.05 -1.07 4.69; H4 -0.97 0.40 4.76; C5 0.18 0.21 2.93; H6 0.11 1.28 2.68; C7 1.49 -0.36 2.42; H8 1.53 -1.46 2.49; H9 2.31 0.00 3.07; H10 2.19 0.50 1.50; O11 -0.98 -0.37 2.26; H12 -0.99 -1.35 2.40; Ir(s) 1.65 -0.28 0.14; Ir(s) -1.10 -0.27 0.04"}}, "notes": ["No barrier was sought between the gas and its adsorbed state."], "run_times": ["a search for a fragment's poses with the learned potential PET-MAD (108 atoms): 868 s on 16 vCPUs (AMD EPYC).", "a search for a step's saddles with the learned potential PET-MAD (108 atoms): 741 s on 16 vCPUs (AMD EPYC).", "rev-vdW-DF2 search for a saddle and its ends in our DFT code, with the learned potential PET-MAD choosing the steps (108 atoms): 1,744 s on 16 vCPUs (AMD EPYC).", "rev-vdW-DF2 relaxation of a slab in our DFT code (96 atoms): 58 s on 16 vCPUs (AMD EPYC).", "rev-vdW-DF2 single point on a slab in our DFT code, with a search for lower electronic states, 3 runs (96 to 108 atoms): 37 to 861 s each on 16 vCPUs (AMD EPYC).", "r²SCAN+rVV10 single point on a slab in our DFT code, with a search for lower electronic states, 2 runs (96 to 108 atoms): 276 to 398 s each on 16 vCPUs (AMD EPYC).", "optB88-vdW single point on a slab in our DFT code, with a search for lower electronic states, 2 runs (96 to 108 atoms): 70 to 128 s each on 16 vCPUs (AMD EPYC).", "RPBE single point on a slab in our DFT code, with a search for lower electronic states, 2 runs (96 to 108 atoms): 52 to 100 s each on 16 vCPUs (AMD EPYC).", "searches for saddles and their ends with a learned potential, and not DFT (108 atoms): 8 s on one shared H100.", "rev-vdW-DF2 force constants of an adsorbate by finite differences in our DFT code, 2 runs (108 atoms): 1,321 to 1,382 s each on 16 vCPUs (AMD EPYC)."]}